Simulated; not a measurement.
{"film": "amorphous Ga–Zn oxide (Ga:Zn = 1:5)", "defect": "one added H", "series": "Added H atoms in amorphous Ga–Zn oxide (Ga:Zn = 1:5), from site to site", "method": "Plane-wave PAW DFT in our DFT code, at the one k-point (¼, ¼, ¼) and at the film's own fixed lattice. r²SCAN found the structures, with the middle of a smooth cutoff at 330 eV in the searches and then at 540 eV. HSE06, DD-PBE0 and HISS are single points at those structures, at 510 eV. DD-PBE0 has 1/ε∞ = 0.288 of exact exchange, by the film's calculated ε∞, and HISS is a double range-separated hybrid. An even number of electrons was relaxed without spin, and then tested for a lower magnetic state in r²SCAN, but in the hybrids only at saddles with a narrow gap. \"HSE06, relaxed\" is no single point, but has each structure converged again in HSE06. At each charge DFT relaxed starting structures about the site, and for a full shell that stayed there a learned potential proposed more. The lowest form at the site was taken, which needn't be the lowest in the cell. Where hops were searched, it then settled, step by step, into any lower minimum that it reaches with its electrons kept, either over less than 0.2 eV or, if that minimum is no hop away, by a way no higher than its lowest hop. Values are for the settled form unless they say otherwise. H was searched throughout one sphere, of radius 3.5 Å about an O, so its forms lie at different places. At +1 it's a hydroxyl. At −1 it was searched as H⁻ on metal, and separately as a hydroxyl beside two electrons that metals trap within 4.2 Å of the H, and a level takes the lower of those in each method unless it says otherwise. That second search mostly began by drawing two metals together as the O between them made way. It had no learned potential, hops or settling, so how fast its form arises is unknown, and charge 0 wasn't started from it. A formation energy has the Fermi level at the conduction edge, counts O from ½O₂ and H from ½H₂ at rest, and has Kumagai and Oba's correction for a charge's images. A level (q/q′) is the Fermi level at which those charges tie. Levels are counted from the same method's conduction edge in the perfect cell, with its atoms at rest, so a negative one is in the gap and a positive one in the band. That edge is at Γ, from a 2×2×2 mesh. Electrons that spread over more than a quarter of the atoms are the band's, and give no value. Atoms' shares and charges, lengths and harmonic wavenumbers are r²SCAN's. A free energy adds the ideal gas and three modes for each atom that comes or goes, and no other change in the film's vibrations or edges. To see whether the glass itself had relaxed, each full shell's form was undone, with any missing O put back in the best of up to 25 holes. A form one hop away wasn't, and may include such a gain. It's the end of one of the lowest few hops, and others may end lower. In, Ga and Zn count as bonded to O within 2.65, 2.35 and 2.5 Å, and to H within 2.45, 2.2 and 2.25. A bond to O is broken or made if it passes that by 0.15 Å on both sides. Coordinates are in Å from the O, the vacant site, the H or the middle of two H.", "film's_making": "The film is modelled by 7 cubic, periodic and stoichiometric cells of 150 atoms, with no surface and no hydrogen of their own. A learned potential cooled each from a melt, at 30 K/ps from 1,900 to 700 K, at no pressure. Most compositions were cooled more slowly, but those like this one then tend to crystallise. 1 more of this film's cells was dropped for beginning to crystallise. r²SCAN relaxed the cells to zero pressure, though a cube keeps a shear stress of about 1 GPa, and aged them: it put a vacancy (neutral, and +2) or a proton at each O, or a hydride beside each metal atom, relaxed, undid that and relaxed again, and kept any form that was over 0.04 eV lower with no O–O or metal–metal bond. A wider search can still find lower ones. A sputtered or ALD film isn't made so, and its structure may differ.", "known_errors": "At 34 sites r²SCAN's search was repeated with twice the effort and another seed. Of their 60 forms, 49 kept their energy within 0.05 eV. Seven came out lower, by up to 0.4 eV (about 30% of r²SCAN's gap), and four higher, by up to 0.75. Forms in five compositions were relaxed again in cells eight times as large, in r²SCAN at the lower cutoff and with no new search. Some bare vacancies then gave their electrons to the band, and fell by 0.4 to 1.5 eV (30% of r²SCAN's gap or more), so the small cell can hold forms that a film wouldn't. They were all three neutral ones whose filled level lay within 0.3 eV of the conduction edge, three of 13 from there to 0.7, and seven of nine at +1 within 0.6, but none of 13 deeper forms. With electrons kept at the defect, 39 levels moved by 0.05 eV (root mean square; 4% of that gap), and 81 formation energies by 0.06, but 20 others, in which more than five atoms move over 0.5 Å, by 0.18 (15%). At the same structures, 16 r²SCAN levels differed in VASP by 0.04 eV, and 40 formation energies by 0.07 (root mean squares; 3 and 5% of the gap). From each method's conduction edge, 29 levels lay on average 0.57 eV higher in r²SCAN than in the RPA with G₀W₀'s edge, and 0.40 higher in HSE06 (19 and 14% of G₀W₀'s gap). DD-PBE0's and HISS's differed from the RPA's by 2 and 5% of it (root mean squares), though their gaps are 17% wider. Those tests were made before the hydroxyl was searched at −1. With about twice the starts its energy stayed within 0.05 eV at 17 of 24 sites, fell at six, by up to 0.3 eV (about 25% of r²SCAN's gap), and rose at one, by 0.4. A site then also starts from the whole cell's other minima, which lowered about one in eight, by a median of 0.3 eV and up to 1.2. Others may be missed by as much. In cells eight times as large, 20 forms with two electrons trapped beside one H were relaxed again too. Five of the nine whose filled level lay over r²SCAN's conduction edge or within 0.3 eV of it gave them to the band, but none of 11 deeper ones. With their electrons kept, their levels moved by 0.05 eV (root mean square; 3% of r²SCAN's gap). With the hydroxyl, 13 r²SCAN levels differed in VASP by 0.02 eV (2% of the gap), and 11 lay on average 0.57 eV over the RPA's, HSE06's 0.36 over, DD-PBE0's 0.04 under and HISS's 0.06 over (19, 12, 1 and 2% of G₀W₀'s gap). The correction for images puts its whole charge at the H, which by a model of two point charges lowers its level by about 0.02 eV.", "lab_check": "We found no measured thermodynamic level or formation energy of this defect in an amorphous film, so those and their trends with composition are unchecked. r²SCAN and HSE06 make H a shallow donor in crystalline ZnO, In₂O₃ and β-Ga₂O₃, as H or muonium is observed to be, while DD-PBE0 and HISS put its (+1/−1) level 0.3 eV under β-Ga₂O₃'s conduction edge. In dense amorphous InGaZnO₄ each method makes the lowest H⁺ stabler than the lowest H⁻ up to the conduction edge, in all eight cells, and in HSE06 no neutral atom was stable at any of 58 sites, as measured carriers and muons imply. A hydroxyl beside two trapped electrons, which was searched after that check, is stabler than the cell's lowest H⁺ at the edge in one of them in DD-PBE0 and HISS, and in none in r²SCAN or HSE06. With no bar set, H⁻'s filled level there (at the 50 or so sites where it stood out from the valence band) was on average 27% shallower in HSE06 than a measured state that grows with H but may be OH's, and 3 to 6% deeper in HISS and DD-PBE0. Five of hydrogen's harmonic wavenumbers in crystalline ZnO and In₂O₃ were 5.3% from measured ones in r²SCAN (root mean square, with the stretches' anharmonicity taken out), which just misses our bar of 5%. HSE06's gap of amorphous InGaZnO₄ is 21% under measured ones, and DD-PBE0's and HISS's are 8 to 9% over.", "cell": {"atoms": "Ga12 Zn60 O78", "side_Å": 12.43, "film's_density_g/cm³": 5.27}, "site": "cell 2, site 142, an O that was chosen at random, apart from its cell's others", "cell's_gap_eV": {"r²SCAN": 1.29, "HSE06": 2.49, "DD-PBE0": 3.56, "HISS": 3.38, "HSE06, relaxed": 2.52}, "calculated_static_permittivity_in_the_correction": 11.1, "charges": [{"charge": "+1", "starting_structures": "52, of which 11 went to another place or bonding", "hydrogen_is": "a hydroxyl", "hydrogen": [{"nearest_O_Å": 0.968, "next_O_Å": 2.31, "between_those_O_Å": 2.76, "nearest_O's_metals": "Zn at 2.02 Å (4 O), Zn at 2.11 Å (5 O), Zn at 2.12 Å (4 O)", "Bader_charge_e": 0.56}], "from_the_chosen_site_Å": 2.98, "film's_change": {"furthest_move": "Zn by 1.81 Å", "move_over_0.5_Å": "2 Zn and 3 O", "bonds_broken": "3 Zn–O", "bonds_made": "2 Zn–O"}, "atoms_within_3.5_Å_xyz": "H 0.00 0.00 0.00; O 0.86 0.43 0.06; O -1.27 1.24 -1.49; Zn 0.25 2.22 -0.65; Zn 1.56 -0.18 -1.85; O 0.20 -1.51 -1.94; O -1.05 -2.15 0.74; Zn 1.78 -0.54 1.71; Zn 0.48 -2.60 -0.37; Zn -1.44 -0.63 2.17; O 0.15 0.17 2.87; Zn -1.34 -0.48 -2.56; O -2.86 0.07 1.04; Zn -2.76 1.50 -0.26; O 1.99 -2.34 0.73; Zn -2.75 -1.59 -0.12; Zn 0.03 2.00 2.69; O 0.51 3.11 1.18", "H's_wavenumbers_cm⁻¹": [3700, 866, 737], "formation_energy_eV": {"r²SCAN": -0.89, "HSE06": -0.66, "DD-PBE0": -0.24, "HISS": -0.43, "HSE06, relaxed": -0.65}, "of_which_the_images'_correction_in_r²SCAN_eV": 0.1, "to_add_for_a_free_energy_eV": {"for its H, against 0.05 bar of H₂": {"100 °C": 0.44}}}, {"charge": "0", "searched_without": "any start from the hydroxyl beside trapped electrons, which with one electron may be a form too, and the lowest", "starting_structures": "2, of which 2 gave electrons to the conduction band", "no_form": "r²SCAN found none here, and the hybrids weren't tried."}, {"charge": "−1", "searched_as": "H⁻ on metal", "starting_structures": "45, of which 10 went to another place or bonding", "hydrogen_is": "H on metal", "hydrogen": [{"nearest_O_Å": 2.804, "its_metals": "Zn at 1.70 Å (3 O), Zn at 1.76 Å (3 O)", "Bader_charge_e": -0.46}], "from_the_chosen_site_Å": 4.5, "film's_change": {"furthest_move": "Zn by 0.84 Å", "move_over_0.5_Å": "2 Zn", "bonds_broken": "2 Zn–O", "bonds_made": "1 Zn–O"}, "atoms_within_3.5_Å_xyz": "H 0.00 0.00 0.00; Zn 0.93 -0.15 1.42; Zn -1.48 0.45 -0.83; Zn -1.75 -0.91 1.67; O -0.88 2.02 -1.73; O 1.89 -1.87 0.96; O -2.73 0.40 0.63; O -0.92 -2.61 0.98; O -0.33 -0.43 2.93; O 1.81 1.55 1.84; O -2.31 -1.23 -1.60; O 2.05 2.20 -1.13; Zn -1.33 -2.82 -1.00; Zn 2.88 -1.49 -0.76; O 2.06 -0.77 -2.50; Ga 0.47 3.12 -1.16; Zn 1.96 1.06 -2.61", "H's_wavenumbers_cm⁻¹": [1513, 684, 595], "highest_filled_Kohn–Sham_level_with_over_8%_on_H,_where_near_or_over_the_valence_edge_eV": {"DD-PBE0": -3.56, "HISS": -3.36}, "formation_energy_eV": {"r²SCAN": 0.79, "HSE06": 0.64, "DD-PBE0": 0.21, "HISS": 0.36, "HSE06, relaxed": 0.63}, "of_which_the_images'_correction_in_r²SCAN_eV": 0.12, "to_add_for_a_free_energy_eV": {"for its H, against 0.05 bar of H₂": {"100 °C": 0.29}}}, {"charge": "−1", "searched_as": "a hydroxyl beside two trapped electrons", "starting_structures": "88, of which 14 gave electrons to the conduction band, 23 went to another place or bonding and 6 trapped their charge elsewhere in the film", "hydrogen_is": "a hydroxyl", "hydrogen": [{"nearest_O_Å": 0.979, "next_O_Å": 1.99, "between_those_O_Å": 2.93, "nearest_O's_metals": "Ga at 1.93 Å (4 O), Zn at 2.12 Å (4 O), Zn at 2.37 Å (3 O)", "Bader_charge_e": 0.59}], "trapped_electrons": {"of_the_highest_filled_level": "Zn with 3 O has 20% (and gains 0.56 e), Zn with 3 O has 17% (and gains 0.47 e), Zn with 4 O has 5% (and gains 0.09 e)", "closest_of_those_metals": "Zn–Zn at 2.50 Å, against 2.73 in the perfect film"}, "from_the_chosen_site_Å": 3.22, "film's_change": {"furthest_move": "O by 1.82 Å", "move_over_0.5_Å": "3 O and 1 Zn", "bonds_broken": "4 Zn–O", "bonds_made": "1 Ga–O and 3 Zn–O"}, "atoms_within_3.5_Å_xyz": "H 0.00 0.00 0.00; O 0.46 -0.22 0.84; O -0.36 0.39 -1.91; Zn -2.19 0.42 -0.67; Zn -1.72 -1.02 1.32; Ga 1.34 1.33 1.58; Zn 2.39 -0.79 0.17; Zn 1.29 1.54 -1.63; O 1.25 2.50 0.12; Zn -0.34 -1.31 -2.82; O 2.83 0.33 -1.41; O -1.85 2.41 -1.04; O -0.43 -2.79 -1.59; O 2.94 0.46 1.55; Zn -2.19 -2.46 -0.68", "H's_wavenumbers_cm⁻¹": [3438, 950, 822], "trapped_electrons'_Kohn–Sham_level_eV": {"r²SCAN": -0.23, "HSE06": -0.86, "DD-PBE0": -1.78, "HISS": -1.31, "HSE06, relaxed": -0.88}, "formation_energy_eV": {"r²SCAN": 0.88, "HSE06": 0.67, "DD-PBE0": 0.27, "HISS": 0.6, "HSE06, relaxed": 0.66}, "of_which_the_images'_correction_in_r²SCAN_eV": 0.12, "to_add_for_a_free_energy_eV": {"for its H, against 0.05 bar of H₂": {"100 °C": 0.44}}, "relaxed_at_+1,_in_r²SCAN_at_the_lower_cutoff": {"over_the_form_given_at_+1_eV": 1.28, "film's_furthest_atom_from_its_first_place_Å": 1.63}}], "level_(+1/−1)_from_the_conduction_edge_eV": {"r²SCAN": 0.84, "HSE06": 0.65, "DD-PBE0": 0.23, "HISS": 0.39, "HSE06, relaxed": 0.64}, "that_level_with_each_form_at_−1_eV": {"searched as H⁻ on metal": {"r²SCAN": 0.84, "HSE06": 0.65, "DD-PBE0": 0.23, "HISS": 0.39, "HSE06, relaxed": 0.64}, "searched as a hydroxyl beside two trapped electrons": {"r²SCAN": 0.89, "HSE06": 0.66, "DD-PBE0": 0.26, "HISS": 0.51, "HSE06, relaxed": 0.65}}, "stable_charge_at_the_conduction_edge,_before_any_hop": {"r²SCAN": "+1", "HSE06": "+1", "DD-PBE0": "+1", "HISS": "+1", "HSE06, relaxed": "+1"}, "those_methods_agree_on_it": true, "notes": ["At charge +1, the film doesn't go back once the defect is undone, but in r²SCAN stays 0.05 eV over where it began.", "In the first form at −1, it settled outside the places or the bonding that were searched, and the values are for where it went.", "In the second form at −1, in r²SCAN, the highest filled level lies over the conduction edge or within 0.3 eV of it, so in a larger cell the band may take its electrons.", "In the second form at −1, the film doesn't go back once the defect is undone, but in r²SCAN stays 0.55 eV over where it began."], "note_on_the_runs": "A run of rough relaxations has up to four, with the time of all and the steps of the longest.", "run_times": ["rough r²SCAN relaxations of a search, in our DFT code, 56 runs (150 to 151 atoms): 48 to 2,718 s each on 4 vCPUs (AMD EPYC, Intel Xeon).", "relaxations with a learned potential, and not DFT, 2 runs (151 atoms): 4 s each on one shared H100.", "r²SCAN relaxation and single point, in our DFT code, 6 runs (150 to 151 atoms): 133 to 506 s each on 8 vCPUs (AMD EPYC, Intel Xeon).", "single points in HSE06, DD-PBE0, HISS, with the search for lower states, in our DFT code, 4 runs (150 to 151 atoms): 37 to 54 s each on one H100.", "HSE06 relaxation and single point, in our DFT code, 4 runs (150 to 151 atoms): 20 to 25 s each on one H100.", "r²SCAN force constants by finite differences, in our DFT code, 3 runs (151 atoms): 248 to 423 s each on 8 vCPUs (AMD EPYC, Intel Xeon).", "the molecule H₂ in each method, in our DFT code (2 atoms): 46 s on one H200.", "single points in r²SCAN, HSE06, DD-PBE0, HISS, with the search for lower states, in our DFT code (150 atoms): 101 s on one H100.", "single points in HSE06, with the search for lower states, in our DFT code (150 atoms): 35 s on one H100."]}